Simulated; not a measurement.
{"formula": "Au5Ga2Ge2", "space_group": "C2/m", "property": "Mössbauer parameters", "of": {"nucleus": "197Au"}, "method": {"name": "r²SCAN", "program": "dft", "known_error": "Those of linear gold(I) were 11 to 38% too small, and those of square-planar gold(III) up to 1.9 mm/s off, most of all where the measured one is near zero."}, "notes": ["Spin–orbit coupling is left out, which can move the gradients at and beside Au. In our tests it moved some heavy elements' by next to nothing, and Bi's in Bi₂Se₃ by over half.", "The line was fitted to shifts from −1.47 to +2.45 mm/s, so one outside that range may be further off."], "structure": {"cell": {"a": 12.935, "b": 3.815, "c": 8.598, "beta": 123.36}, "sites": [["Au", "2a", 0, 0, 0], ["Au", "4i", 0.1017, 0, 0.7822], ["Au", "4i", 0.3905, 0, 0.691], ["Ga", "4i", 0.3383, 0, 0.9619], ["Ge", "4i", 0.1477, 0, 0.5311]], "relaxed_in": "r²SCAN", "starting_structure": "a calculated one from the Alexandria database"}, "values": {"sites": {"Au1": {"isomer_shift_mm_per_s": null, "quadrupole_splitting_mm_per_s": -1.45, "Vzz_1e21_V_per_m2": -13.3, "asymmetry": 0.42, "Vzz_axis": "towards a neighbouring Au"}, "Au2": {"isomer_shift_mm_per_s": null, "quadrupole_splitting_mm_per_s": -2.2, "Vzz_1e21_V_per_m2": -19.1, "asymmetry": 0.72, "Vzz_axis": "towards a neighbouring Au"}, "Au3": {"isomer_shift_mm_per_s": null, "quadrupole_splitting_mm_per_s": -0.63, "Vzz_1e21_V_per_m2": -5.82, "asymmetry": 0.32, "Vzz_axis": "along c (towards a neighbouring Ga)"}}}, "ground_state": {"method": "r²SCAN", "program": "dft", "energy_above_hull_meV_per_atom": 85, "magnetic_order": "none"}, "notes_on_the_results": {"notes": ["The parameters are for atoms at rest. Velocities are for the γ ray of 77.3 keV. The splitting has the sign of eQVzz, for the ground level's tabulated quadrupole moment Q of +547 mb (Stone, IAEA, INDC(NDS)-0833, 2021). A site's number counts its element's sites in the structure's order.", "At Au1 the isomer shift comes out as +1.72 mm/s.", "At Au2 the isomer shift comes out as +3.50 mm/s.", "At Au3 the isomer shift comes out as +3.23 mm/s.", "By Löwdin's projections in the DFT code, Au1's d orbitals hold 9.64 electrons, and dxy + dx²−y² − (dxz + dyz)/2 − dz² is +0.01, with z along the axis of Vzz; Au2's d orbitals hold 9.59 electrons, and dxy + dx²−y² − (dxz + dyz)/2 − dz² is +0.04, with z along the axis of Vzz; Au3's d orbitals hold 9.58 electrons, and dxy + dx²−y² − (dxz + dyz)/2 − dz² is +0.04, with z along the axis of Vzz. These counts move charge from anions to cations, so they compare only between sites with like neighbours, and to about 0.03 electron. A positive imbalance makes Vzz more positive, but uneven p orbitals, which aren't counted, often outweigh it.", "The isomer shift is against a source in Pt, from the density at the nucleus by a straight line that is fitted to the measured shifts of 12 sites. It misses those by nearly a fifth of their range, so the shift isn't given as a value."]}, "run_times": {"this_property": ["r²SCAN single point with electric field gradients (9 atoms, 2,400 k-points): 96 s on 16 vCPUs (Intel Xeon).", "r²SCAN single point with electric field gradients on a coarser k-mesh as a check (9 atoms, 1,080 k-points): 87 s on 4 vCPUs (Intel Xeon).", "r²SCAN single point (9 atoms, 540 k-points): 18 s on 16 vCPUs (Intel Xeon).", "Together these used 36 vCPU-minutes."]}}